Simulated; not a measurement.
{"material": "amorphous SiO₂/largely crystalline HfO₂ with an oxide layer of 75% Al and 25% Hg", "family": "dipole layers between amorphous silica and largely crystalline hafnia", "design": {"dopant": "Al", "codopant": "Hg", "share": 25}, "added_cations_1e14_per_cm2": {"Al": 5.44, "Hg": 1.81}, "method": "Learned potentials made this structure. NEP89 quenched the two films, and PET-MAD relaxed them, and then, with every mass set to 25 u, melted the middle of the stack at 5000 K, held it at 3200 K for 4.5 ps, cooled it to 1400 K in 9 ps and then to 100 K, and relaxed it. r²SCAN at 500 eV (PAW, Γ point, dipole correction) then relaxed it for up to 12 steps, towards 0.12 eV/Å. Atoms tagged 0 stayed where the potentials put them, and those tagged 2 moved as one body. The undoped stacks' and crystalline oxides' values were calculated beforehand in the DFT code, with the same PAW files. A threshold shift is the vacuum step of a blank, which is the same stack with a layer of HfO₂, less this stack's.", "check_against_measurements": "This method missed its check: for six elements, differences between mean shifts were 0.32 V off, where 0.25 was allowed and predicting no change gives 0.44. That supports a large change's direction, and not its size. The other quantities are unchecked. Measured with Al alone, in other stacks: +40 mV for each 10¹⁴/cm² (Suarez-Segovia et al., IEEE Electron Device Letters), and +0.12 V for 0.56 nm of its oxide (Zheng et al., IEEE Transactions on Electron Devices, 2022). No measured shift was compared for Hg.", "limits": "There is no silicon channel, gate metal or fixed charge, and the layer was put at the interface by hand. The potentials have no explicit long-range electrostatics. PET-MAD's energies favour large dipoles more than r²SCAN's do, so it probably exaggerates differences between layers. The slab's free faces can set its gap. The melt's height is fixed by an assumed volume for each oxide, which the added thickness mostly repeats.", "note": "This is one small glass. Its step scatters from glass to glass by 0.6 to 1.2 V, depending on the layer, so only the mean of many is a prediction. A state's shares are as the DFT code divides it among the atoms, and another division would give other shares.", "zero_of_the_shifts": "The blank only adds HfO₂ to HfO₂, which should shift nothing, yet its vacuum step lies 0.26 ± 0.05 V from that of the stack with no layer, for an unknown cause. So the zero of these shifts is unsure by about that much, and those from the blank were mostly more negative than the measured ones.", "threshold_shift_of_all_cells_V": {"mean": -0.363, "standard_error": 0.088, "cells": 101, "mean_from_the_stack_with_no_layer": -0.082}, "r2SCAN": {"vacuum_step_hafnia_less_silica_eV": -1.571, "slab_gap_eV": 1.651, "highest_filled_state_shares": {"O": 0.94, "Si": 0.0, "Hf": 0.01, "Hg": 0.0, "Al": 0.05}, "lowest_empty_state_shares": {"O": 0.52, "Si": 0.02, "Hf": 0.03, "Hg": 0.42, "Al": 0.01}, "threshold_shift_V": 0.157, "largest_force_left_eV_per_angstrom": 2.097, "dopants": {"Al": {"effective_coordination_number": 4.12, "oxygen_bond_angstrom": 1.786, "share_of_its_oxygens_on_Si": 0.48, "share_of_its_oxygens_on_Hf": 0.57}, "Hg": {"effective_coordination_number": 2.99, "oxygen_bond_angstrom": 2.238, "share_of_its_oxygens_on_Si": 0.5, "share_of_its_oxygens_on_Hf": 0.33}}, "Si_O_Si_bridges": 40, "oxygens_on_one_Si": 17, "O_O_bonds": 0}, "structure_from_the_learned_potentials": {"cell_angstrom": [10.5, 10.5, 28.0], "elements": "O O O O O Si Si O Si Si Si O Si Si O O O Si O Si Si O O Si Si Si O O O O O Si O O O O O O O O Si O O O Si O O O O O O O O Si O O O Si Si O Si Si Si O Si O Si O O O O O Hf O O O Hf O Hf O O O O O O O Hf O O O Hf Hf O O O O Hf O O O O O O Hf Hf O Hf O Hf O O Hf O O Hf Hf O O Hf O Hf O Hf O Hf O Hf O O Hf O Hf O O Hf O O O O O O O Hf Hf O Hg Hg O Al Al O Al O O Al O O O Al Al O O O", "tags": "1010110000001111001011010011000100110011101000010101110010110100101101102112222212121122122122212121111111122221112221122112111222121212212112111111111111111111111", "positions_angstrom": [[0.574, 7.513, 11.079], [6.463, 9.793, 5.014], [8.397, 7.359, 13.716], [7.145, 3.904, 5.395], [0.819, 2.729, 12.568], [9.499, 0.65, 8.831], [5.062, 9.721, 5.852], [4.737, 3.018, 5.938], [2.286, 0.317, 5.932], [1.471, 7.931, 7.201], [6.609, 5.971, 8.288], [3.157, 4.156, 7.668], [1.592, 6.208, 11.427], [0.783, 4.026, 13.492], [1.435, 8.198, 8.789], [3.172, 3.317, 10.051], [5.326, 6.929, 7.913], [5.747, 4.28, 6.13], [3.015, 6.497, 12.053], [3.699, 2.698, 7.128], [0.911, 8.867, 10.162], [4.819, 1.169, 10.701], [3.79, 0.089, 5.296], [2.883, 3.613, 15.766], [8.681, 3.822, 5.963], [6.807, 9.943, 8.282], [10.166, 9.876, 9.645], [1.032, 0.586, 17.286], [4.597, 8.189, 5.743], [6.177, 4.528, 7.681], [0.676, 4.201, 8.307], [4.65, 2.545, 9.89], [8.748, 3.639, 7.583], [8.982, 10.395, 5.075], [2.188, 4.132, 14.4], [6.803, 5.873, 9.863], [1.889, 9.407, 6.644], [8.011, 6.479, 7.567], [10.007, 2.052, 9.474], [7.864, 0.618, 8.8], [2.222, 4.276, 9.045], [4.516, 2.015, 8.347], [9.977, 4.076, 14.49], [9.978, 0.842, 7.291], [9.97, 1.032, 5.676], [5.452, 10.163, 7.392], [8.366, 7.775, 5.252], [5.978, 3.447, 10.309], [2.732, 6.909, 6.949], [1.878, 9.698, 11.134], [0.962, 0.732, 5.068], [1.243, 6.013, 18.588], [2.657, 0.419, 13.64], [3.759, 0.697, 14.773], [9.45, 2.54, 5.316], [2.49, 1.681, 6.806], [7.432, 4.771, 12.219], [7.912, 9.303, 5.593], [5.63, 10.282, 11.064], [6.202, 9.479, 9.718], [9.066, 6.73, 6.307], [7.229, 4.496, 10.659], [4.341, 6.862, 6.603], [4.889, 5.607, 5.698], [7.814, 0.833, 15.974], [9.337, 5.275, 5.625], [9.715, 3.559, 8.886], [6.911, 0.204, 11.989], [0.046, 7.358, 6.637], [1.922, 5.559, 9.96], [0.733, 5.298, 12.464], [7.828, 9.237, 7.227], [9.444, 9.463, 21.446], [3.714, 5.902, 19.345], [7.12, 5.429, 15.052], [0.056, 0.713, 21.166], [6.775, 7.712, 22.537], [5.624, 2.463, 22.976], [4.184, 2.461, 21.456], [2.816, 9.454, 22.918], [9.263, 9.522, 19.27], [0.371, 5.963, 22.982], [10.246, 8.944, 15.374], [5.624, 5.966, 22.976], [6.69, 6.022, 18.5], [9.244, 4.62, 17.247], [6.776, 4.213, 22.542], [2.814, 5.957, 22.93], [4.064, 0.829, 17.986], [0.057, 4.211, 21.169], [9.441, 2.463, 21.448], [2.73, 7.618, 18.75], [2.778, 0.711, 20.971], [5.304, 4.211, 21.16], [2.815, 2.453, 22.935], [3.391, 2.033, 15.689], [9.442, 5.963, 21.445], [1.558, 2.46, 19.356], [0.372, 2.46, 22.986], [2.992, 8.329, 13.84], [6.651, 2.356, 18.985], [9.353, 7.471, 17.355], [5.718, 6.876, 12.911], [5.183, 2.532, 17.556], [8.418, 8.341, 15.463], [3.974, 9.272, 19.325], [0.221, 9.344, 17.343], [5.305, 7.709, 21.15], [4.187, 5.959, 21.455], [2.781, 7.699, 20.97], [8.063, 2.466, 22.914], [7.784, 7.741, 18.757], [7.678, 1.952, 14.626], [4.124, 3.128, 19.081], [1.524, 7.708, 22.555], [1.522, 4.208, 22.562], [8.032, 4.213, 20.957], [4.003, 9.858, 15.774], [5.69, 5.957, 16.552], [8.031, 0.717, 20.957], [6.772, 0.713, 22.539], [9.093, 5.936, 19.398], [2.231, 0.676, 18.863], [8.063, 9.463, 22.906], [2.387, 4.212, 18.913], [9.138, 2.482, 19.374], [8.091, 0.795, 18.772], [2.779, 4.2, 20.978], [0.373, 9.46, 22.983], [4.188, 9.459, 21.448], [1.418, 9.242, 19.077], [1.524, 0.709, 22.557], [8.549, 2.074, 16.844], [0.06, 7.713, 21.161], [7.873, 4.098, 18.798], [5.624, 9.463, 22.969], [8.064, 5.967, 22.909], [4.323, 7.704, 17.348], [8.034, 7.711, 20.954], [6.713, 9.513, 18.921], [6.809, 7.894, 16.736], [5.302, 0.713, 21.154], [8.378, 3.775, 15.592], [5.13, 9.596, 17.662], [5.155, 1.069, 14.098], [0.106, 0.849, 12.636], [9.548, 9.022, 12.745], [1.905, 3.839, 16.998], [2.974, 9.57, 12.538], [10.13, 5.968, 17.966], [4.569, 9.4, 11.863], [4.087, 6.975, 13.337], [1.894, 8.116, 16.812], [4.26, 6.657, 15.151], [7.153, 6.108, 13.325], [7.526, 10.091, 14.784], [8.732, 4.163, 10.04], [4.332, 4.234, 16.343], [3.274, 8.144, 15.647], [6.743, 0.739, 13.609], [6.371, 0.788, 16.862], [8.66, 10.199, 16.941], [6.672, 3.987, 17.044]]}, "structure_after_r2SCAN": {"cell_angstrom": [10.5, 10.5, 28.0], "elements": "O O O O O Si Si O Si Si Si O Si Si O O O Si O Si Si O O Si Si Si O O O O O Si O O O O O O O O Si O O O Si O O O O O O O O Si O O O Si Si O Si Si Si O Si O Si O O O O O Hf O O O Hf O Hf O O O O O O O Hf O O O Hf Hf O O O O Hf O O O O O O Hf Hf O Hf O Hf O O Hf O O Hf Hf O O Hf O Hf O Hf O Hf O Hf O O Hf O Hf O O Hf O O O O O O O Hf Hf O Hg Hg O Al Al O Al O O Al O O O Al Al O O O", "tags": "1010110000001111001011010011000100110011101000010101110010110100101101102112222212121122122122212121111111122221112221122112111222121212212112111111111111111111111", "positions_angstrom": [[0.66, 7.6, 11.02], [6.463, 9.793, 5.014], [8.55, 7.428, 13.683], [7.145, 3.904, 5.395], [0.505, 2.801, 12.493], [9.431, 0.706, 8.814], [5.062, 9.721, 5.852], [4.737, 3.018, 5.938], [2.286, 0.317, 5.932], [1.471, 7.931, 7.201], [6.609, 5.971, 8.288], [3.157, 4.156, 7.668], [1.826, 6.256, 11.215], [0.738, 4.183, 13.318], [1.43, 8.327, 8.794], [3.135, 3.321, 10.058], [5.326, 6.929, 7.913], [5.747, 4.28, 6.13], [3.173, 6.733, 11.844], [3.699, 2.698, 7.128], [0.819, 9.042, 10.104], [4.658, 1.095, 10.659], [3.79, 0.089, 5.296], [2.929, 3.921, 15.472], [8.681, 3.822, 5.963], [6.807, 9.943, 8.282], [10.008, 9.899, 9.651], [1.185, 0.856, 16.81], [4.597, 8.189, 5.743], [6.177, 4.528, 7.681], [0.676, 4.201, 8.307], [4.615, 2.528, 9.894], [8.748, 3.639, 7.583], [8.982, 10.395, 5.075], [2.208, 4.194, 14.052], [6.782, 5.843, 9.86], [1.889, 9.407, 6.644], [8.011, 6.479, 7.567], [9.989, 2.062, 9.484], [7.8, 0.672, 8.77], [2.228, 4.261, 8.993], [4.516, 2.015, 8.347], [9.987, 4.495, 14.305], [9.978, 0.842, 7.291], [9.97, 1.032, 5.676], [5.452, 10.163, 7.392], [8.366, 7.775, 5.252], [5.963, 3.388, 10.349], [2.732, 6.909, 6.949], [1.619, 9.992, 11.153], [0.962, 0.732, 5.068], [1.236, 6.33, 18.195], [2.683, 0.814, 13.432], [3.864, 1.036, 14.557], [9.45, 2.54, 5.316], [2.49, 1.681, 6.806], [7.478, 4.768, 12.201], [7.912, 9.303, 5.593], [5.6, 10.271, 10.973], [6.166, 9.431, 9.68], [9.066, 6.73, 6.307], [7.221, 4.477, 10.653], [4.341, 6.862, 6.603], [4.889, 5.607, 5.698], [7.854, 1.114, 15.646], [9.337, 5.275, 5.625], [9.709, 3.563, 8.884], [6.884, 0.306, 11.763], [0.046, 7.358, 6.637], [2.094, 5.689, 9.742], [0.875, 5.338, 12.151], [7.828, 9.237, 7.227], [9.461, 9.765, 21.093], [3.711, 6.208, 18.985], [7.016, 5.674, 14.816], [0.074, 1.015, 20.814], [6.792, 8.014, 22.184], [5.641, 2.764, 22.623], [4.202, 2.763, 21.104], [2.833, 9.756, 22.566], [9.285, 9.798, 18.876], [0.389, 6.265, 22.629], [10.357, 9.569, 14.7], [5.642, 6.268, 22.623], [6.724, 6.381, 18.106], [9.212, 4.914, 16.933], [6.793, 4.515, 22.189], [2.832, 6.259, 22.577], [4.127, 1.097, 17.692], [0.074, 4.513, 20.817], [9.458, 2.765, 21.096], [2.748, 7.89, 18.434], [2.796, 1.013, 20.618], [5.321, 4.513, 20.808], [2.833, 2.755, 22.582], [3.582, 2.373, 15.474], [9.46, 6.265, 21.092], [1.554, 2.758, 18.967], [0.389, 2.762, 22.633], [2.803, 8.664, 13.555], [6.654, 2.609, 18.678], [9.44, 7.82, 16.85], [5.972, 7.099, 12.489], [5.197, 2.82, 17.258], [8.346, 8.684, 15.156], [4.016, 9.507, 18.975], [0.348, 9.657, 17.02], [5.323, 8.011, 20.798], [4.204, 6.261, 21.103], [2.799, 8.001, 20.618], [8.08, 2.768, 22.561], [7.855, 8.077, 18.454], [7.729, 2.234, 14.287], [4.138, 3.498, 18.672], [1.541, 8.01, 22.203], [1.54, 4.51, 22.209], [8.049, 4.515, 20.604], [4.073, 10.153, 15.43], [5.646, 6.276, 16.254], [8.049, 1.019, 20.604], [6.79, 1.015, 22.187], [9.117, 6.313, 19.013], [2.263, 1.032, 18.52], [8.08, 9.765, 22.554], [2.34, 4.498, 18.593], [9.133, 2.789, 19.016], [8.101, 1.103, 18.464], [2.797, 4.502, 20.625], [0.39, 9.762, 22.63], [4.206, 9.761, 21.095], [1.431, 9.59, 18.704], [1.542, 1.011, 22.205], [8.549, 2.359, 16.523], [0.077, 8.015, 20.809], [7.873, 4.378, 18.501], [5.641, 9.765, 22.617], [8.081, 6.268, 22.556], [4.308, 7.969, 16.981], [8.051, 8.012, 20.602], [6.752, 9.817, 18.612], [6.807, 8.302, 16.381], [5.319, 1.015, 20.802], [8.316, 4.079, 15.318], [5.173, 9.857, 17.362], [5.147, 1.393, 13.69], [0.3, 0.95, 13.683], [10.741, 8.233, 13.114], [1.902, 4.136, 16.638], [2.942, 9.941, 12.346], [10.127, 6.292, 17.565], [4.515, 9.375, 11.823], [4.355, 7.597, 12.857], [1.881, 8.39, 16.398], [4.461, 7.187, 14.68], [7.275, 6.287, 13.121], [7.488, 10.382, 14.443], [8.729, 4.179, 10.025], [4.311, 4.673, 15.958], [3.332, 8.435, 15.339], [6.763, 1.047, 13.309], [6.419, 1.041, 16.524], [8.79, 10.465, 16.492], [6.656, 4.247, 16.755]]}, "run_times": ["melt and quench of 2 cells with the learned potential PET-MAD, 64 runs (163 atoms): 2,232 to 5,127 s each on 4 vCPUs (AMD EPYC, Intel Xeon).", "r²SCAN relaxation, 123 runs (163 atoms): 96 to 1,731 s each on 16 vCPUs (AMD EPYC, Intel Xeon).", "HSE06 single point, 3 runs (163 atoms): 412 to 767 s each on 16 vCPUs (AMD EPYC, Intel Xeon)."]}